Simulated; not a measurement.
{"formula": "PrVO3", "space_group": "P2_1/c", "property": "surface energy and band edges", "of": {"face": "(1 0 -1)", "terminations": ["2 O, with O at 0.70 Å beneath it as cut", "2 O, with O at 0.69 Å beneath it as cut"]}, "method": {"name": "r²SCAN+U (U = 1 eV on V) on a slab, with HSE06 for the band edges that are marked so", "program": "our DFT code", "known_error": "Magnets with a gap are untested, and on ten faces of other crystals ionisation energies were on average 0.8 eV too low in r²SCAN and 0.4 eV off in HSE06, and up to 1.7 and 1.1 too low. No slab in those tests had a U."}, "notes": ["The slab was started in the crystal's magnetic order, and no other was tried at the face.", "The moments are sizes, for each element's outermost atoms, however deep those lie. Each is within a sphere whose radius is about 0.4 of its atom's shortest bond, so a change in that bond at the face changes the value by that alone.", "The cut breaks 13.7 Pr–O (2.38 to 2.63 Å) and 9.1 V–O (2.00 to 2.05 Å) bonds per nm², for the two new faces together.", "The slab's two sides differ, so its energy and stress are their means, and any pair of numbers is in the order of the terminations.", "The band edges leave out the 4f levels of Pr, which may really lie in the gap and set the ionisation energy or the affinity.", "The slab is bare and stoichiometric. A learned potential (PET-OMat) chose its cut and starting positions, from which r²SCAN+U relaxed it, with its middle held. A reconstruction may have been missed.", "The remaining notes are on the crystal's structure and ground state.", "Pr is calculated as trivalent, with its 4f electrons held in the core, so their moment and levels are left out. Its PAW file is pslibrary's, regenerated with an added f projector that was set by agreement with VASP.", "Pr's filled 4f level can really lie above the anions' bands, and narrow the gap greatly.", "In our tests on oxides, the gap in r²SCAN with a U missed measured ones by 0.5 eV on average, and was about as often too wide as too narrow.", "r²SCAN+U can choose the wrong magnetic order, or give one to a crystal that really has none.", "With a U, an order of the d orbitals can distort a crystal far more than it really does."], "caution": "Some of these results are doubtful; see the notes after them.", "structure": {"cell": {"a": 5.49, "b": 5.575, "c": 9.539, "beta": 124.44}, "sites": [["Pr", "4e", 0.238, 0.0445, 0.7487], ["V", "2a", 0, 0, 0], ["V", "2d", 0.5, 0, 0.5], ["O", "4e", 0.1603, 0.2155, 0.455], ["O", "4e", 0.2483, 0.7122, 0.4587], ["O", "4e", 0.336, 0.0194, 0.2543]], "relaxed_in": "r²SCAN+U (U = 1 eV on V)", "starting_structure": "a calculated one from the Materials Project", "slab": {"atoms": 120, "thickness_A": 16.5, "surface_cell": {"a": 9.64, "b": 9.64, "gamma": 109.4}}}, "values": {"mean_surface_energy_J_per_m2": 1.51, "ionisation_energy_eV": [3.98, 4.08], "electron_affinity_eV": [2.62, 2.73], "ionisation_energy_hse06_eV": [4.76, 4.87], "electron_affinity_hse06_eV": [1.89, 2.0], "mean_tensile_surface_stress_averaged_over_directions_N_per_m": 1.6, "outer_atoms_move_out_from_slab_middle_A": [{"O": -0.23}, {"O": -0.24}], "moment_within_spheres_of_topmost_atoms_μB": [{"V": 1.4}, {"V": 1.4}], "their_moment_within_spheres_in_the_crystal_μB": [{"V": 1.48}, {"V": 1.48}]}, "ground_state": {"method": "r²SCAN+U", "program": "our DFT code", "energy_above_hull_meV_per_atom": 0, "magnetic_order_without_4f_moments": "antiferromagnetic"}, "notes_on_the_results": {"notes": ["In HSE06 the crystal and the slab may have their open shells in different states, so its band edges are less sure.", "In the slab's middle, the orbitals that have a U started from the crystal's own filling. Near its faces they went on from a thinner slab's, which had started from that too. The free atoms were slightly shaken. Some or all of the outer V ions ended in another filling than the crystal's. The outer ions' other fillings weren't searched, and one may lie lower.", "The remaining notes are on the crystal's structure and ground state.", "The crystal's relaxation began in space group Pnma with 20 atoms in the primitive cell, and didn't keep that symmetry."]}, "run_times": {"this_property": ["The learned potential PET-OMat, first guess at the structure, which DFT may not use (40 atoms): 7 s on 4 vCPUs (AMD EPYC).", "The learned potential PET-OMat, screening and relaxations of candidate slabs, 5 runs: from 66 s (at most 96 atoms, 1 face) to 5.2 min (at most 200 atoms, 9 faces) on 16 vCPUs (AMD EPYC), summing to 12 min.", "Our DFT code, r²SCAN+U relaxation in a fixed cell, 7 runs (spin-polarised): from 2.8 min (40 atoms, 27 k-points, 5 steps) to 40 min (160 atoms, 3 k-points, cell with vacuum, 11 steps) on 16 vCPUs (Intel Xeon), summing to 81 min.", "Our DFT code, r²SCAN+U relaxation in a fixed cell (240 atoms, 3 k-points, spin-polarised, cell with vacuum, 6 steps): 20 min on 32 vCPUs (Intel Xeon).", "Our DFT code, r²SCAN+U single point, 14 runs (spin-polarised): from 40 s (40 atoms, 36 k-points) to 14 min (120 atoms, 9 k-points, cell with vacuum) on 16 vCPUs (Intel Xeon), summing to 67 min.", "Our DFT code, r²SCAN+U single point, 2 runs (120 atoms, 49 k-points, spin-polarised, cell with vacuum): 28 to 36 min each on 32 vCPUs (Intel Xeon).", "Our DFT code, r²SCAN+U single point with band energies, 3 runs (spin-polarised): from 22 s (40 atoms, 16 k-points, bands at 1 k-point) to 35 min (240 atoms, 3 k-points, bands at 11 k-points, cell with vacuum) on 16 vCPUs (Intel Xeon), summing to 44 min.", "Our DFT code, HSE06 single point with band energies (40 atoms, 16 k-points, bands at 5 k-points, spin-polarised): 25 min on 32 vCPUs (Intel Xeon).", "Our DFT code, HSE06 single point, with its SCF unconverged, 2 runs (spin-polarised, cell with vacuum): 17 min (80 atoms, 4 k-points) and 81 min (160 atoms, 2 k-points) on 32 vCPUs (Intel Xeon).", "Our DFT code, HSE06 single point, out of memory (160 atoms, 2 k-points, spin-polarised, cell with vacuum): 39 s on 16 vCPUs (Intel Xeon).", "Our DFT code, HSE06 single point (80 atoms, 4 k-points, spin-polarised, cell with vacuum): 5.8 h on 32 vCPUs (Intel Xeon).", "Together these used 352 vCPU-hours.", "These runs were for 5 cuts of its faces together."]}}